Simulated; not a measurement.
{"formula": "PtCuAl2", "space_group": "Fm-3m", "property": "Bader charges", "method": {"name": "r²SCAN, with Bader's analysis of the density", "program": "our DFT code", "known_error": "In our tests on over 100 crystals, our DFT code's and VASP's mean charges of an element differed by 0.01 e in the median, and by about 0.3 e at most, in perchlorates, where our DFT code's match a calculation with all the electrons."}, "notes": ["A Bader charge is not an oxidation state: in a salt it's usually smaller, and in an alloy it also counts how the atoms share the space.", "Our own script averages the atoms' charges, and gives any maximum of the density on a bond between two like atoms of a non-metal or metalloid to those atoms.", "Electrons between the atoms, as in an electride, count as an atom's unless the density has a maximum there.", "The values leave out spin–orbit coupling."], "structure": {"cell": {"a": 6.026}, "sites": [["Pt", "4a", 0, 0, 0], ["Cu", "4b", 0.5, 0.5, 0.5], ["Al", "8c", 0.25, 0.25, 0.25]], "relaxed_in": "r²SCAN", "starting_structure": "a calculated one from the Alexandria database"}, "values": {"mean_charges_e": {"Pt": -3.42, "Cu": -0.55, "Al": 1.99}, "mean_basin_volumes_Å3": {"Pt": 28.8, "Cu": 14.3, "Al": 5.8}}, "ground_state": {"method": "r²SCAN", "program": "our DFT code", "energy_above_hull_meV_per_atom": 75, "magnetic_order": "none"}, "notes_on_the_results": {"notes": ["The remaining notes are on the crystal's structure and ground state.", "The crystal's relaxation began in space group I4/mmm with 4 atoms in the primitive cell, and ended within 0.03 Å of the higher symmetry of space group Fm-3m."]}, "run_times": {"this_property": ["Our DFT code, r²SCAN single point with Bader charges (4 atoms, 16×16×16 k-mesh): 28 s on 4 vCPUs (Intel Xeon)."]}}